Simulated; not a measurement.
{"step": "TiCpCl3* + H* → TiCl3* + CpH*", "abbreviations": {"CpH": "cyclopentadiene, C5H6", "Cp": "cyclopentadienyl, C5H5"}, "face": "C54-TiSi₂(111)", "about": "Part of a network of reactions for the thermal atomic layer deposition of TiSi2 on itself. The slab was cut from the crystal at rev-vdW-DF2's lattice (a = 4.805, b = 8.267, c = 8.541 Å), and is 6.9 Å thick, with its lowest 42% of atoms held and Si outermost. In rev-vdW-DF2 it had the lowest surface energy of 26 endings of 9 low-index faces that aren't polar, each in its smallest cell, at chemical potentials midway between those of the film's equilibria with its two neighbouring solids. In rev-vdW-DF2's tests of this slab with Cl, CO and an adatom, a finer k-mesh than the energies' moved an energy of adsorption by up to 0.01 eV (1.1%), a wider cell (where the site was the same) by 0.006 eV (0.5%), and more held layers by 0.04 eV (3.5%), where the percentages are of those energies' mean size. The film is taken to be this form of the crystal, though it may grow in another, or be amorphous.", "method": "Plane-wave PAW DFT in our DFT code. rev-vdW-DF2 made the structures and vibrations, from starts that learned potentials proposed, and r²SCAN+rVV10, optB88-vdW and RPBE are single points on those structures. optB88-vdW is close kin to rev-vdW-DF2, so their agreement shows little, and RPBE has no dispersion, so it binds large fragments too weakly. A star marks what is adsorbed. Each fragment is alone in its cell on a clean face, where a film that grows is crowded and rough. Energies are electronic, with no zero-point energy unless they say so. The slab is Ti24Si48, with its lowest 30 atoms held, in a cell of 1.36 nm² by 25 Å, with a dipole correction. Its k-mesh is 2×2 shifted for structures and 3×3 for energies, which are extrapolated from a Gaussian smearing of 0.2 eV. Each energy had a search for lower electronic states. rev-vdW-DF2's also tested for a magnet, and the other methods have spin only where it found one. Wavenumbers are with the slab held still, so by the reduced mass the stretch of a bond to one of its atoms is too low, by up to about half where that atom is much the lighter. Reactants and products are each at their lowest found, and apart, from runs that aren't among those timed here. For a metal complex that any cycle doses, a whole silane, H2, O2, O3 and N2O, that is only among the forms in which it lands from the gas. Atoms count as bonded within 1.22 times the sum of their covalent radii plus 0.1 Å, and hollows of different stacking aren't told apart.", "search": "The learned potential PET-MAD began 64 scans, and refined the lowest. Another learned potential climbed from 32 copies of the lowest tops. DFT tried 2 of the lowest paths, and a lower one may exist. Moves between sites and conformers are taken to be faster than the step. One calculator jumped between all these structures, which is the likely cause of any warning on its trajectory's energy.", "known_errors": ["Against 15 barriers of small molecules on Ru, Rh, Ir and NiAl, derived from measurements (three are those of functionals that match molecular beams, one of them RPBE), the mean absolute error was 0.41 eV (46% of the mean size) in rev-vdW-DF2, 0.50 (55%) in r²SCAN+rVV10, 0.35 (39%) in optB88-vdW and 0.16 (18%) in RPBE. On average rev-vdW-DF2 put the 7 from the gas 0.56 eV (77%) too low, the 5 splittings on the surface 0.29 eV (31%) too low and the 3 recombinations 0.28 eV (22%) too high. In rev-vdW-DF2, 29 differences between them of over 0.2 eV (0.87 on average) were 58% off, and 86% had the right sign. So rev-vdW-DF2 missed our pass mark (0.2 eV and 25%, with differences under 50% off and 85% right in sign). RPBE met it. Trends between faces are barely tested. No measured case had a halogen, a precursor or a large ligand, or was on Mo or a silicide.", "In all 26 whole reactions that were checked against tabulated enthalpies (of metal halides, carbonyls and RuO₄), all four methods put the way from the gaseous precursor to the film too far uphill, by a mean 1.6 to 1.9 eV a molecule (47% to 57% of the mean size). Their spread doesn't show this error, and how it's shared among the steps is unknown.", "A random 162 steps were searched again on PET-MAD alone, about three times as hard and from another seed. In rev-vdW-DF2 its top was over 0.1 eV lower (about 14% of a typical barrier) in 24, and that much higher in 11. Only 10 of the lower ones were converged saddles that lead to the products, and those were at most 0.5 eV lower.", "As a test of the program alone, VASP made r²SCAN+rVV10 single points on the same structures for 1099 steps of smaller fragments without spin. Its barriers differed from our DFT code's by a mean 0.004 eV (0.6% of their mean size), and by at most 0.03."], "outcome": "On the lowest proposed path DFT couldn't converge this step's saddle, so the barrier is only an estimate, which may be too high or too low. The top is no stationary point: DFT relaxed it with its reacting coordinates held where PET-MAD's path was highest, and with springs on any other bond within the adsorbate that was about to part. Its distances from the slab were held too, as a first relaxation slid away from that point or was otherwise unsound. ", "reaction_energy_eV": {"rev-vdW-DF2": 0.29, "r²SCAN+rVV10": 0.41, "optB88-vdW": 0.28, "RPBE": 0.57, "range": "0.29 eV, 75% of their mean size (0.13 eV without RPBE)", "signs": "agree"}, "in_rev-vdW-DF2": {"apart": {"TiCpCl3*": "no bond to the slab", "H*": "H to 1 Si and 1 Ti", "TiCl3*": "Ti to 2 Si and 1 Ti", "CpH*": "C to 1 Si (×2)"}, "at_the_top": {"bonds_to_the_slab_Å": {"Ti1–Si(s)": [2.72, 2.79], "Ti1–Ti(s)": [3.27], "Cl12–Ti(s)": [2.55], "Cl14–Ti(s)": [2.61], "H15–Si(s)": [1.75], "H15–Ti(s)": [1.89]}, "own_bonds_Å": {"Ti1–C2": 2.41, "Ti1–C4": 2.53, "C2–C4": 1.42, "C4–C6": 1.43, "C6–C8": 1.41, "C2–C10": 1.44, "C8–C10": 1.41, "Ti1–Cl12": 2.46, "Ti1–Cl13": 2.26, "Ti1–Cl14": 2.47}, "bader_charge_e": -1.07, "bader_charges_e": {"Ti1": 1.64, "C2": -0.2, "C4": -0.15, "C6": -0.08, "C8": -0.05, "C10": -0.09, "Cl12": -0.64, "Cl13": -0.54, "Cl14": -0.64}, "work_function_eV": {"clean": 4.68, "with_it": 4.98}, "d_band_centre_of_the_bonded_atoms_when_clean_eV": 1.1, "largest_move_of_a_slab_atom_Å": 0.37, "wavenumbers_cm-1": "38i 10 44 46 71 87 100 109 125 140 159 167 187 211 220 249 270 360 577 593 596 724 738 775 804 811 831 867 917 985 1003 1041 1044 1110 1144 1239 1315 1331 1403 1421 3090 3110 3116 3130 3149"}}, "notes": ["TiCpCl3* is taken as it lands from the gas, with no full bond from its Ti to the slab. A form with one may be much lower, and may be the one in which it lands on another face."], "run_times": ["a search for a fragment's poses with the learned potential PET-MAD (86 atoms): 881 s on 16 vCPUs (AMD EPYC).", "a search for a step's saddles with the learned potential PET-MAD (87 atoms): 4,033 s on 16 vCPUs (Intel Xeon).", "rev-vdW-DF2 search for a saddle and its ends in our DFT code, with the learned potential PET-MAD choosing the steps (87 atoms): 5,541 s on 16 vCPUs (AMD EPYC).", "rev-vdW-DF2 relaxation of a slab in our DFT code (72 atoms): 25 s on 16 vCPUs (AMD EPYC).", "rev-vdW-DF2 single point on a slab in our DFT code, with a search for lower electronic states, 3 runs (72 to 87 atoms): 14 to 498 s each on 16 vCPUs (AMD EPYC).", "r²SCAN+rVV10 single point on a slab in our DFT code, with a search for lower electronic states, 2 runs (72 to 87 atoms): 85 to 192 s each on 16 vCPUs (AMD EPYC, Intel Xeon).", "optB88-vdW single point on a slab in our DFT code, with a search for lower electronic states, 2 runs (72 to 87 atoms): 27 to 66 s each on 16 vCPUs (AMD EPYC, Intel Xeon).", "RPBE single point on a slab in our DFT code, with a search for lower electronic states, 2 runs (72 to 87 atoms): 19 to 39 s each on 16 vCPUs (AMD EPYC).", "searches for saddles and their ends with a learned potential, and not DFT (87 atoms): 34 s on one shared H100.", "rev-vdW-DF2 relaxation of a held top in our DFT code, with the learned potential PET-MAD choosing the steps (87 atoms): 225 s on 16 vCPUs (AMD EPYC).", "rev-vdW-DF2 force constants of an adsorbate by finite differences in our DFT code, 3 runs (87 atoms): 581 to 1,054 s each on 16 vCPUs (AMD EPYC)."]}